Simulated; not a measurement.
{"formula": "Cu3AuS2", "space_group": "R-3m", "property": "spin–orbit splittings at the band edges", "method": {"name": "r²SCAN with spin–orbit coupling", "program": "dft", "known_error": "In our tests on 11 semiconductors with no atom heavier than tellurium, r²SCAN's split-off energies were typically 5% under the measured ones (in Carrier and Wei, arXiv:cond-mat/0403409), while its gaps are usually too narrow, and its spin splittings have had only one test against measurement (Sakano et al., arXiv:1205.3005)."}, "notes": ["The bands, and so the gap, were made self-consistent with spin–orbit coupling, with no atom moved.", "The crystal has an inversion, which with time reversal keeps every level twofold, so no band's spins are split.", "The remaining notes are on the crystal's structure and ground state.", "r²SCAN puts Cu's and Ag's filled d levels too high, so such a compound's gap is typically 0.6 to 1.1 eV too narrow, and can close.", "With spin–orbit coupling a gap in r²SCAN is usually too narrow, so it needn't be nearer the real one than the gap without."], "structure": {"cell": {"a": 6.947, "c": 8.984}, "sites": [["Cu", "9d", 0.5, 0, 0.5], ["Au", "3b", 0, 0, 0.5], ["S", "6c", 0, 0, 0.244]], "relaxed_in": "r²SCAN", "starting_structure": "a calculated one from the Alexandria database"}, "values": {"r²SCAN_gap_without_the_coupling_eV": 1.78, "r²SCAN_gap_with_the_coupling_eV": 1.56, "valence_top_at": "Γ", "conduction_bottom_at": "Γ", "valence_spin_splitting_meV": 0, "valence_spin_splitting_coefficient_α_eV_Å": 0, "conduction_spin_splitting_meV": 0, "conduction_spin_splitting_coefficient_α_eV_Å": 0}, "ground_state": {"method": "r²SCAN", "program": "dft", "energy_above_hull_meV_per_atom": 99, "magnetic_order": "none"}, "notes_on_the_results": {"notes": ["Without the coupling, the valence edge at Γ has three levels within 116 meV. With it, the second pair of levels there lies 111 meV lower than the first, and the third 239 meV lower. The closest fit to one threefold level has a split-off energy of 151 meV, with the reverse of the coupling's sign in p orbitals. That doesn't count as a value, since the fit misses one of the levels by 18 meV.", "Without the coupling, the conduction edge at Γ has three levels within 520 meV. With it, the second pair of levels there lies 195 meV higher than the first, and the third 660 meV higher. The closest fit to one threefold level has a split-off energy of 261 meV. That doesn't count as a value, since levels so far apart may be unrelated, and fit by chance.", "The remaining notes are on the crystal's structure and ground state.", "Another structure of this formula, one built by analogy in space group R32, lies 33 meV per atom below the crystal."]}, "run_times": {"this_property": ["r²SCAN+SOC single point with band energies (6 atoms, 108 k-points, with a search for the band edges over many further k-points): 11 s on 16 vCPUs (AMD EPYC)."]}}